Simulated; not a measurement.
{"formula": "Ag3Ga2Al", "space_group": "Pmmn", "property": "plasma frequency and Fermi velocity", "method": {"name": "r²SCAN", "program": "The DFT code and BoltzTraP2 26.3.1", "known_error": "In our tests on 28 metals, its plasma frequencies missed the measured ones by 13% in the median and were mostly too high, most of all in the magnets Fe and FeSn, at 1.7 and 2.6 times the measured."}, "notes": ["BoltzTraP2 interpolated the bands from 3136 irreducible k-points. The sums over the Fermi surface are at 300 K, without spin–orbit coupling. The plasma frequency is Drude's, unscreened. All electrons are taken to have one mean free path λ, which isn't calculated. Correlations that make electrons heavier are left out."], "values": {"plasma_frequency_eV": 6.16, "rms_fermi_velocity_1e5_m_per_s": 9.87, "resistivity_times_mean_free_path_1e-16_ohm_m2": 13.5, "lowest_plasma_frequency_eV": 5.6, "highest_plasma_frequency_eV": 6.43, "resistivity_times_mean_free_path_along_best_axis_1e-16_ohm_m2": 12.5, "resistivity_times_mean_free_path_along_worst_axis_1e-16_ohm_m2": 15.2}, "structure": {"origin_choice": 2, "cell": {"a": 4.779, "b": 8.752, "c": 4.796}, "sites": [["Ag", "2a", 0.25, 0.25, 0.1138], ["Ag", "4e", 0.25, 0.5871, 0.0949], ["Ga", "4e", 0.25, 0.0805, 0.5984], ["Al", "2b", 0.25, 0.75, 0.5886]], "relaxed_in": "r²SCAN", "starting_structure": "a calculated one from the Alexandria database"}, "ground_state": {"method": "r²SCAN", "program": "dft", "energy_above_hull_meV_per_atom": 48, "magnetic_order": "none"}, "notes_on_the_results": {"notes": ["The plasma frequency is 6.43 eV along a, 6.42 along b and 5.60 along c, with a root mean square of 6.16. On their own k-mesh, these sums have 0.25 states per eV and atom at the Fermi level.", "The resistivity times λ is 12.5 × 10⁻¹⁶ Ω m² along b, 13.0 along a and 15.2 along c, with a harmonic mean of 13.5."]}, "run_times": {"this_property": ["r²SCAN single point with band energies, 13 runs (12 atoms, 216 k-points): from 13 s (bands at 80 k-points) to 32 s (bands at 784 k-points) on 16 vCPUs (AMD EPYC), summing to 5.2 min.", "BoltzTraP2, band interpolation and Boltzmann transport, 5 runs (12 atoms, 9 bands): from 14 s (452 irreducible k-points) to 1.8 min (3,136 irreducible k-points) on 4 vCPUs (AMD EPYC), summing to 3.1 min.", "Together these used 95 vCPU-minutes."]}}